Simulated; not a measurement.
{"formula": "Zn6Ga8Al", "space_group": "P-31m", "property": "Bader charges", "method": {"name": "r²SCAN, with Bader's analysis of the density", "program": "our DFT code", "known_error": "In our tests on over 100 crystals, our DFT code's and VASP's mean charges of an element differed by 0.01 e in the median, and by about 0.3 e at most, in perchlorates, where our DFT code's match a calculation with all the electrons."}, "notes": ["Sites are numbered by element in the order of the structure's list, and are given only where an element's atoms differ by 0.05 e or more.", "A Bader charge is not an oxidation state: in a salt it's usually smaller, and in an alloy it also counts how the atoms share the space.", "Our own script averages the atoms' charges, and gives any maximum of the density on a bond between two like atoms of a non-metal or metalloid to those atoms.", "Electrons between the atoms, as in an electride, count as an atom's unless the density has a maximum there."], "structure": {"cell": {"a": 7.213, "c": 5.895}, "sites": [["Zn", "6k", 0.3364, 0, 0.1921], ["Ga", "2c", "1/3", "2/3", 0], ["Ga", "6k", 0.3298, 0, 0.6424], ["Al", "1a", 0, 0, 0]], "relaxed_in": "r²SCAN", "starting_structure": "a calculated one from the Alexandria database"}, "values": {"mean_charges_e": {"Zn": -0.17, "Ga": 0.03, "Al": 0.73}, "charges_of_unlike_sites_e": {"Ga1": -0.04, "Ga2": 0.06}, "mean_basin_volumes_Å3": {"Zn": 16.5, "Ga": 19.0, "Al": 14.6}}, "ground_state": {"method": "r²SCAN", "program": "our DFT code", "energy_above_hull_meV_per_atom": 128, "magnetic_order": "none"}, "run_times": {"this_property": ["Our DFT code, r²SCAN single point with Bader charges (15 atoms, 441 k-points): 19 s on 16 vCPUs (Intel Xeon)."]}}